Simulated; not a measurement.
{"fragment": "CHCCCHC", "formula": "C5H2", "face": "Ir(100)", "about": "Part of a network of reactions for the thermal atomic layer deposition of Ir on itself. The slab was cut from the crystal at rev-vdW-DF2's lattice (a = 3.859 Å), and is 7.7 Å thick, with its lowest 60% of atoms held. In rev-vdW-DF2 its surface energy is 22% above that of the lowest face that was tried, (111). In rev-vdW-DF2's tests of this slab with Cl, CO and an adatom, a finer k-mesh than the energies' moved an energy of adsorption by up to 0.009 eV (0.5%), a wider cell (where the site was the same) by 0.02 eV (0.9%), and more held layers by 0.06 eV (3.3%), where the percentages are of those energies' mean size. This face is as it was cut. A real clean Ir(100) takes on a denser, nearly hexagonal top layer, which many adsorbates undo, and which wasn't calculated.", "method": "Plane-wave PAW DFT. rev-vdW-DF2 made the structures and vibrations, from starts that learned potentials proposed, and r²SCAN+rVV10, optB88-vdW and RPBE are single points on those structures. optB88-vdW is close kin to rev-vdW-DF2, so their agreement shows little, and RPBE has no dispersion, so it binds large fragments too weakly. A star marks what is adsorbed. Each fragment is alone in its cell on a clean face, where a film that grows is crowded and rough. Energies are electronic, with no zero-point energy unless they say so. The slab is Ir80, with its lowest 48 atoms held, in a cell of 1.19 nm² by 25 Å, with a dipole correction. Its k-mesh is 2×2 shifted for structures and 3×3 shifted for energies, which are extrapolated from a Gaussian smearing of 0.2 eV. Each energy had a search for lower electronic states. rev-vdW-DF2's also tested for a magnet, and the other methods have spin only where it found one. Free molecules and solids were relaxed in rev-vdW-DF2 too, in cells and meshes of their own, and each method has one cutoff for them and the slab. Atoms count as bonded within 1.22 times the sum of their covalent radii plus 0.1 Å, and hollows of different stacking aren't told apart. Wavenumbers are with the slab held still, so by the reduced mass the stretch of a bond to one of its atoms is too low, by up to about half where that atom is much the lighter.", "search": "The learned potential PET-MAD relaxed 112 starts, which were made by docking it at random sites. It then tried 96 changes to the lowest. Another learned potential relaxed 144 more starts. DFT relaxed 5 of the proposed structures.", "known_errors": ["Against 9 binding energies of H, O and small molecules on Ru, Rh and Ir, derived from measurements, the mean absolute error was 0.33 eV (29% of the mean size) in rev-vdW-DF2, 0.49 (43%) in r²SCAN+rVV10, 0.33 (29%) in optB88-vdW and 0.29 (25%) in RPBE. In rev-vdW-DF2, all of them were too strong. RPBE's error is mostly that of NH₃ and two alkanes, which it binds too weakly or not at all. In rev-vdW-DF2, 7 differences between them of over 0.2 eV (0.61 on average) were 25% off, and 100% had the right sign. So rev-vdW-DF2 missed our pass mark (0.2 eV and 25%, with differences under 50% off and 85% right in sign). Trends between faces are barely tested. No measured case had a halogen, a precursor or a large ligand, or was on Mo or a compound.", "A random 75 early fragments were searched again, about three times as hard and from another seed. In rev-vdW-DF2 that found a state over 0.1 eV lower (3% of a mean formation energy) in 6 of them, by at most 0.8 eV. The larger ones among them had had about 50 to 65 starts on PET-MAD, where later ones have 112."], "first_starts_that_became_something_else_on_PET-MAD": {"CCHCCC* + H*": 4, "CHCCCCH*": 2, "CHCCCC* + H*": 2, "cyclo[CCCH(C)CH]*": 1, "others": 2}, "formation_energy_eV": {"reaction": "5 CH4(g) → CHCCCHC* + 9 H2(g)", "rev-vdW-DF2": 5.42, "r²SCAN+rVV10": 5.88, "optB88-vdW": 5.63, "RPBE": 7.15, "range": "1.73 eV, 29% of their mean size (0.46 eV without RPBE)", "signs": "agree"}, "in_rev-vdW-DF2": {"bonded": "C to 2 Ir (×4); C to 1 Ir", "bonds_to_the_slab_Å": {"C1–Ir(s)": [1.95, 1.97], "C2–Ir(s)": [2.23], "C4–Ir(s)": [2.01, 2.18], "C5–Ir(s)": [2.18, 2.18], "C6–Ir(s)": [2.12, 2.12]}, "own_bonds_Å": {"C1–C2": 1.46, "C2–H3": 1.09, "C2–C4": 1.43, "C4–C5": 1.41, "C5–C6": 1.36, "C6–H7": 1.09}, "bader_charge_e": -0.68, "bader_charges_e": {"C1": -0.3, "C2": -0.03, "H3": 0.1, "C4": -0.16, "C5": -0.26, "C6": -0.15, "H7": 0.13}, "work_function_eV": {"clean": 5.81, "with_it": 5.14}, "d_band_centre_of_the_bonded_atoms_when_clean_eV": -2.02, "largest_move_of_a_slab_atom_Å": 0.18, "wavenumbers_cm-1": "183 262 335 349 385 403 438 446 488 561 620 733 787 865 904 1086 1171 1285 1594 3057 3134", "poses_and_their_eV_above_it_on_the_structures_mesh": [["C to 2 Ir (×4); C to 1 Ir", 0.0], ["C to 2 Ir (×4)", 0.19], ["C to 2 Ir (×3); C to 1 Ir (×2)", 0.31], ["C to 4 Ir; C to 1 Ir (×2); C to 2 Ir (×2)", 0.45]], "structure_Å": "C1 0.00 0.00 1.30; C2 -0.39 -1.23 1.99; H3 -1.06 -1.21 2.85; C4 0.29 -2.38 1.49; C5 0.14 -3.78 1.51; C6 0.12 -5.12 1.73; H7 0.13 -5.81 2.57; Ir(s) -1.30 0.80 0.08; Ir(s) 1.44 0.68 0.15; Ir(s) -1.34 -1.95 0.10; Ir(s) 1.62 -2.03 0.02; Ir(s) -1.27 -4.77 0.17; Ir(s) 1.51 -4.80 0.15"}, "run_times": ["a search for a fragment's poses with the learned potential PET-MAD (87 atoms): 956 s on 16 vCPUs (Intel Xeon).", "relaxations with a learned potential, and not DFT (87 atoms): 18 s on one shared H100.", "rev-vdW-DF2 relaxation of a slab, 6 runs (80 to 87 atoms): 58 to 171 s each on 16 vCPUs (AMD EPYC, Intel Xeon).", "rev-vdW-DF2 single point on a slab, with a search for lower electronic states, 3 runs (80 to 87 atoms): 29 to 641 s each on 16 vCPUs (AMD EPYC).", "r²SCAN+rVV10 single point on a slab, with a search for lower electronic states, 2 runs (80 to 87 atoms): 193 to 234 s each on 16 vCPUs (AMD EPYC).", "optB88-vdW single point on a slab, with a search for lower electronic states, 2 runs (80 to 87 atoms): 49 to 145 s each on 16 vCPUs (AMD EPYC, Intel Xeon).", "RPBE single point on a slab, with a search for lower electronic states, 2 runs (80 to 87 atoms): 56 to 170 s each on 16 vCPUs (AMD EPYC, Intel Xeon).", "rev-vdW-DF2 force constants of an adsorbate by finite differences in the DFT code, 2 runs (87 atoms): 849 to 1,335 s each on 16 vCPUs (Intel Xeon)."]}